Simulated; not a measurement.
{"formula": "La4Sn2N", "space_group": "I4/mmm", "property": "Mössbauer parameters", "of": {"nucleus": "119Sn"}, "method": {"name": "r²SCAN", "program": "dft", "known_error": "In our tests its isomer shifts missed 27 measured ones by 0.12 mm/s on average, and its splittings were typically a quarter off, and too large for tin(II)."}, "notes": ["The parameters are for atoms at rest. Velocities are for the γ ray of 23.87 keV. The splitting has the sign of eQVzz, for the excited level's tabulated quadrupole moment Q of −132 mb (Stone, IAEA, INDC(NDS)-0833, 2021).", "The isomer shift is against CaSnO₃ or SnO₂, from the density at the nucleus by a straight line that is fitted to the measured shifts of 27 sites. How well it ranks similar crystals hasn't been tested.", "Spin–orbit coupling is left out, which can move the gradients at and beside Sn. In our tests it moved some heavy elements' by next to nothing, and Bi's in Bi₂Se₃ by over half."], "structure": {"cell": {"a": 4.999, "c": 17.006}, "sites": [["La", "4c", 0, 0.5, 0], ["La", "4e", 0, 0, 0.1659], ["Sn", "4e", 0, 0, 0.3601], ["N", "2a", 0, 0, 0]], "relaxed_in": "r²SCAN", "starting_structure": "a calculated one from the Alexandria database"}, "values": {"sites": {"Sn": {"isomer_shift_mm_per_s": 1.84, "quadrupole_splitting_mm_per_s": 0.5, "Vzz_1e21_V_per_m2": -6.09, "asymmetry": 0, "Vzz_axis": "along c (towards a neighbouring La)"}}}, "ground_state": {"method": "r²SCAN", "program": "dft", "energy_above_hull_meV_per_atom": 30, "magnetic_order": "none"}, "notes_on_the_results": {"notes": ["By Löwdin's projections, Sn's valence shell holds 1.41 s and 3.28 p electrons, of which the p orbital along the axis of Vzz holds 1.12 electrons, and the two across it 1.08 each on average. These counts move charge from anions to cations, so they compare only between sites with like neighbours, and to about 0.03 electron. In our tests an imbalance of under 0.2 electron followed the gradient poorly. In a few test crystals an s electron was worth about +3.6 mm/s of shift, and a p electron −0.4."]}, "run_times": {"this_property": ["r²SCAN single point with electric field gradients (7 atoms, 1,944 k-points): 14 s on 16 vCPUs (AMD EPYC).", "r²SCAN single point with electric field gradients (7 atoms, 972 k-points): 21 s on 4 vCPUs (AMD EPYC).", "r²SCAN single point (7 atoms, 392 k-points): 16 s on 4 vCPUs (AMD EPYC).", "Together these used 6.2 vCPU-minutes."]}}